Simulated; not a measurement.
{"formula": "Pt2Ga", "space_group": "P6_3/mmc", "property": "relaxed structure and formation energy", "method": {"name": "r²SCAN", "program": "our DFT code", "known_error": "On alloys and other crystals with few anions or none in our tests, it missed measured formation enthalpies by 0.05 eV per atom and volumes by 1.5% on average. Its competing phases and elements may have used any of our builds. Put on one zero, their energies agreed within 0.13 meV per atom in nine of ten, but about one magnetic run in fifty ended in another state."}, "notes": ["A learned potential took the relaxation's first steps, and DFT finished it. No distortion of lower symmetry was looked for, except any that an order of spins or orbitals brings, so the crystal may be unstable against one.", "The values with spin–orbit coupling rest on a further run, with no atom moved. All the others leave it out. In our tests on six compounds, our DFT code and VASP differed by 0.01 eV per atom on average in the coupling's effect on the formation energy.", "The hull is built from a list of measured and predicted phases of these elements, in the same method. Most of those were relaxed by a learned potential and then loosely by DFT, which in a few left the potential's cell as it was.", "In our tests the cohesive energies of 22 transition metals missed by 0.4 eV per atom on average, and a compound carries its elements' errors in proportion.", "The states at the Fermi level are averaged over about 0.1 eV.", "A label such as Pt1 counts that element's sites, in the structure's order.", "The formation energy is relative to fcc Pt and α-Ga."], "caution": "Some of these results are doubtful; see the notes after them.", "structure": {"cell": {"a": 4.305, "c": 5.61}, "sites": [["Pt", "2a", 0, 0, 0], ["Pt", "2c", "1/3", "2/3", 0.25], ["Ga", "2d", "1/3", "2/3", 0.75]], "relaxed_in": "r²SCAN", "before_relaxation": {"source": "a calculated one from the Alexandria database", "space_group": "P6_3/mmc", "cell": {"a": 4.349, "c": 5.653}, "sites": [["Pt", "2a", 0, 0, 0], ["Pt", "2c", "1/3", "2/3", 0.25], ["Ga", "2d", "1/3", "2/3", 0.75]]}}, "values": {"formation_energy_eV_per_atom": -0.529, "energy_above_hull_meV_per_atom": 47, "cohesive_energy_eV_per_atom": 5.26, "band_gap_eV": 0.0, "states_at_fermi_level_per_eV_per_atom": 0.23, "unenhanced_sommerfeld_coefficient_mJ_per_K2_per_mol_of_atoms": 0.53, "density_g_per_cm3": 16.96, "volume_Å3_per_atom": 15.01, "magnetic_order": "none", "formation_energy_with_spin_orbit_eV_per_atom": -0.487, "band_gap_with_spin_orbit_eV": 0.0, "states_at_fermi_level_with_spin_orbit_per_eV_per_atom": 0.24, "dimensions_of_bonding": 3, "is_polar": false, "nearest_neighbours_Å": {"Pt–Ga": 2.49, "Pt–Pt": 2.8}, "neighbours": {"Pt1": "8 Pt (2 at 2.80 and 6 at 2.85 Å) and 6 Ga at 2.85 Å", "Pt2": "5 Ga (3 at 2.49 and 2 at 2.80 Å) and 6 Pt at 2.85 Å", "Ga": "11 Pt (3 at 2.49, 2 at 2.80 and 6 at 2.85 Å)"}, "shortest_distances_of_other_pairs_Å": {"Ga–Ga": 3.75}, "lowest_mixture_of_other_formulas": [{"formula": "Pt3Ga2", "space_group": "P6_3/mmc", "share_of_atoms": 0.556, "formation_energy_eV_per_atom": -0.632, "structure_is_by_analogy": true}, {"formula": "Pt3Ga", "space_group": "P4/mbm", "share_of_atoms": 0.444, "formation_energy_eV_per_atom": -0.48, "structure_is_from": "the Materials Project"}], "energy_above_that_mixture_meV_per_atom": 35}, "measured": ["Measured on GaPt2 (Pmma): volume 14.74 Å³/atom (diffraction)."], "notes_on_the_results": {"notes": ["The crystal lies 47 meV per atom above another structure of this formula, one built by analogy with a form of Pt₂Al, in space group Pnma. That structure has a formation energy of −0.576 eV per atom and 14.9 Å³ per atom, and is listed with 12 atoms in its primitive cell. On its own mesh of k-points, that structure's gap is zero in r²SCAN.", "Another structure of this formula, a measured one (COD 1523391) in space group Pmma, lies 44 meV per atom below the crystal.", "The relaxed crystal is itself among the listed phases, one built by analogy with a form of Ni₂Ga.", "No lower state came from starting with parallel spins."]}, "run_times": {"relaxation_and_ground_state": ["The learned potential PET-MAD, first guess at the structure, which DFT may not use (6 atoms): 12 s on 4 vCPUs (AMD EPYC).", "Our DFT code, r²SCAN single point, 5 runs (6 atoms): from 5 s (108 k-points, spin-polarised) to 9 s (1,296 k-points) on 4 vCPUs (Intel Xeon), summing to 34 s.", "Our DFT code, r²SCAN relaxation (6 atoms, 567 k-points, 4 steps): 18 s on 4 vCPUs (Intel Xeon).", "Our DFT code, r²SCAN single point with band energies (6 atoms, 567 k-points, bands at 201 k-points): 9 s on 4 vCPUs (Intel Xeon).", "Our DFT code, r²SCAN single point with density of states (6 atoms, 245 k-points, 1,960-point k-mesh for the density of states): 19 s on 4 vCPUs (Intel Xeon).", "Our DFT code, r²SCAN+SOC single point with density of states (6 atoms, 245 k-points, 1,960-point k-mesh for the density of states): 12 s on 16 vCPUs (Intel Xeon).", "Together these used 9.3 vCPU-minutes."]}}